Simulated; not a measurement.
{"formula": "Ag3Cr3TiS8", "space_group": "Cm", "property": "electric field gradients and quadrupole couplings", "method": {"name": "r²SCAN", "program": "dft", "known_error": "In our tests on 74 crystals, none a known magnet or with a U, 83 quadrupole couplings lay typically 10% from the measured ones, but small ones can be far off, and in four salts with nearly degenerate d orbitals Fe's Mössbauer splittings were mostly 1.6 to 3 times too large."}, "notes": ["The gradients are for atoms at rest. Vzz is the tensor's principal value of largest size. A coupling is the size of eQVzz/h, for the isotope's tabulated quadrupole moment Q (Stone, IAEA, INDC(NDS)-0833, 2021). A site's number counts its element's sites in the structure's order.", "The gradients are those of the magnetic state, whose order, uneven filling of the orbitals or slight distortion can give a site a gradient or an asymmetry that the structure's symmetry forbids. Where it makes a site's atoms differ, the largest is given. An NQR line leaves out the hyperfine field of that order, which would split it.", "The remaining notes are on the crystal's structure and ground state.", "r²SCAN can choose the wrong magnetic order, or give one to a crystal that really has none."], "caution": "Some of these results are doubtful; see the notes after them.", "structure": {"cell": {"a": 12.16, "b": 6.988, "c": 7.892, "beta": 121.06}, "sites": [["Ag", "2a", 0, 0, 0], ["Ag", "2a", 0.2659, 0, 0.072], ["Ag", "2a", 0.5414, 0, 0.9842], ["Cr", "2a", 0.8933, 0, 0.5272], ["Cr", "4b", 0.1446, 0.2517, 0.5314], ["Ti", "2a", 0.4145, 0, 0.5269], ["S", "2a", 0.1245, 0, 0.7179], ["S", "2a", 0.1664, 0, 0.3454], ["S", "2a", 0.6367, 0, 0.7419], ["S", "2a", 0.6651, 0, 0.3412], ["S", "4b", 0.3753, 0.2509, 0.725], ["S", "4b", 0.413, 0.2553, 0.3257]], "relaxed_in": "r²SCAN", "starting_structure": "a calculated one from the Alexandria database"}, "values": {"sites": {"Ag1": {"Vzz_1e21_V_per_m2": 12.2, "asymmetry": 0.96}, "Ag2": {"Vzz_1e21_V_per_m2": -11.1, "asymmetry": 0.7}, "Ag3": {"Vzz_1e21_V_per_m2": -10.6, "asymmetry": 0.21}, "Cr1": {"Vzz_1e21_V_per_m2": -1.56, "asymmetry": 0.41, "isotope": "53Cr", "quadrupole_coupling_size_MHz": 5.65, "highest_NQR_line_MHz": 2.9}, "Cr2": {"Vzz_1e21_V_per_m2": -1.66, "asymmetry": 0.46, "isotope": "53Cr", "quadrupole_coupling_size_MHz": 6.04, "highest_NQR_line_MHz": 3.12}, "Ti": {"Vzz_1e21_V_per_m2": -1.03, "asymmetry": 0.83, "Vzz_axis": "at 21° to its shortest bond (to S)", "isotope": "49Ti", "quadrupole_coupling_size_MHz": 6.18, "highest_NQR_line_MHz": 1.23}, "S1": {"Vzz_1e21_V_per_m2": 3.37, "asymmetry": 0.27, "isotope": "33S", "quadrupole_coupling_size_MHz": 5.66, "highest_NQR_line_MHz": 2.86}, "S2": {"Vzz_1e21_V_per_m2": 3.0, "asymmetry": 0.15, "isotope": "33S", "quadrupole_coupling_size_MHz": 5.04, "highest_NQR_line_MHz": 2.53}, "S3": {"Vzz_1e21_V_per_m2": -5.0, "asymmetry": 0.64, "isotope": "33S", "quadrupole_coupling_size_MHz": 8.39, "highest_NQR_line_MHz": 4.47}, "S4": {"Vzz_1e21_V_per_m2": 3.15, "asymmetry": 0.05, "isotope": "33S", "quadrupole_coupling_size_MHz": 5.28, "highest_NQR_line_MHz": 2.64}, "S5": {"Vzz_1e21_V_per_m2": -2.66, "asymmetry": 0.43, "isotope": "33S", "quadrupole_coupling_size_MHz": 4.46, "highest_NQR_line_MHz": 2.3}, "S6": {"Vzz_1e21_V_per_m2": -4.38, "asymmetry": 0.86, "isotope": "33S", "quadrupole_coupling_size_MHz": 7.36, "highest_NQR_line_MHz": 4.11}}}, "ground_state": {"method": "r²SCAN", "program": "dft", "energy_above_hull_meV_per_atom": 14, "magnetic_order": "antiferromagnetic", "kind_of_order_is_decided_in_this_method": false}, "notes_on_the_results": {"notes": ["Where the asymmetry is near 1, Vzz's sign and axis say little.", "The remaining notes are on the crystal's structure and ground state.", "The crystal's relaxation began in space group R-3m with 15 atoms in the primitive cell, and didn't keep that symmetry.", "Without a U, the gap in r²SCAN of a compound with moments on an open d shell can be several times too narrow."]}, "run_times": {"this_property": ["r²SCAN single point with electric field gradients (30 atoms, 96 k-points, spin-polarised): 1.8 min on 16 vCPUs (AMD EPYC)."]}}